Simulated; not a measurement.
{"formula": "RbAuPSe2S", "space_group": "C2/m", "property": "electric field gradients and quadrupole couplings", "method": {"name": "r²SCAN+rVV10", "program": "dft", "known_error": "These runs use's own PAW data, which differ from the ground state's."}, "notes": ["The gradients are for atoms at rest. Vzz is the tensor's principal value of largest size. A coupling is the size of eQVzz/h, for the isotope's tabulated quadrupole moment Q (Stone, IAEA, INDC(NDS)-0833, 2021).", "Spin–orbit coupling is left out, which can move the gradients at and beside Au. In our tests it moved some heavy elements' by next to nothing, and Bi's in Bi₂Se₃ by over half.", "The remaining notes are on the crystal's structure and ground state.", "The gap in r²SCAN+rVV10 is typically 20 to 30% too narrow, by our tests."], "caution": "Some of these results are doubtful; see the notes after them.", "structure": {"cell": {"a": 12.181, "b": 7.193, "c": 8.1, "beta": 114.34}, "sites": [["Rb", "4i", 0.2019, 0, 0.7566], ["Au", "4g", 0, 0.2364, 0], ["P", "4i", 0.476, 0, 0.3495], ["Se", "8j", 0.0737, 0.2451, 0.3261], ["S", "4i", 0.2988, 0, 0.2124]], "relaxed_in": "r²SCAN+rVV10", "starting_structure": "a calculated one from the Open Quantum Materials Database"}, "values": {"sites": {"Rb": {"Vzz_1e21_V_per_m2": 1.17, "asymmetry": 0.13, "isotope": "87Rb", "quadrupole_coupling_size_MHz": 3.78, "highest_NQR_line_MHz": 1.89}, "Au": {"Vzz_1e21_V_per_m2": -48.1, "asymmetry": 0.05, "Vzz_axis": "towards a neighbouring Se", "isotope": "197Au", "quadrupole_coupling_size_MHz": 637, "highest_NQR_line_MHz": 318}, "P": {"Vzz_1e21_V_per_m2": -2.07, "asymmetry": 0.23}, "Se": {"Vzz_1e21_V_per_m2": 41.5, "asymmetry": 0.95}, "S": {"Vzz_1e21_V_per_m2": 19.5, "asymmetry": 0.1, "isotope": "33S", "quadrupole_coupling_size_MHz": 32.7, "highest_NQR_line_MHz": 16.4}}}, "ground_state": {"method": "r²SCAN+rVV10", "program": "dft", "energy_above_hull_meV_per_atom": 1, "magnetic_order": "none"}, "notes_on_the_results": {"notes": ["By Löwdin's projections in the DFT code, Au's d orbitals hold 9.73 electrons, and dxy + dx²−y² − (dxz + dyz)/2 − dz² is +0.22, with z along the axis of Vzz. These counts move charge from anions to cations, so they compare only between sites with like neighbours, and to about 0.03 electron. A positive imbalance makes Vzz more positive, but uneven p orbitals, which aren't counted, often outweigh it.", "The gradient at Au is less sure than the known error says. Those of linear gold(I) were 11 to 38% too small, and those of square-planar gold(III) up to 1.9 mm/s off, most of all where the measured one is near zero.", "Where the asymmetry is near 1, Vzz's sign and axis say little."]}, "run_times": {"this_property": ["r²SCAN+rVV10 single point with electric field gradients (12 atoms, 135 k-points): 34 s on 4 vCPUs (Intel Xeon).", "r²SCAN+rVV10 single point (12 atoms, 135 k-points): 22 s on 16 vCPUs (Intel Xeon).", "Together these used 8.1 vCPU-minutes."]}}